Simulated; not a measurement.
{"formula": "Ag7FeF12", "space_group": "R-3", "property": "band gap", "method": {"name": "HSE06, without phonons or spin–orbit coupling", "program": "dft", "known_error": "In our tests HSE06 and r²SCAN disagreed on which magnets are half-metals, as on Co₂MnSi and Co₂FeSi, and we have no test of one spin's gap against measurement."}, "notes": ["HSE06 exaggerates a metal's splitting of the spins, and can make a half-metal of one that really has no such gap, or no moments.", "The calculation keeps the crystal's symmetry, so it could miss a gap that needs orbitals or charges to order, or atoms to pair.", "The remaining notes are on the crystal's structure and ground state.", "r²SCAN+U can choose the wrong magnetic order, or give one to a crystal that really has none."], "caution": "The crystal's structure or ground state is in some doubt; see the notes after the results.", "structure": {"cell": {"a": 10.174, "c": 9.685}, "sites": [["Ag", "3a", 0, 0, 0], ["Ag", "18f", -0.0581, 0.3808, 0.1693], ["Fe", "3b", 0, 0, 0.5], ["F", "18f", 0.1391, 0.4538, 0.7729], ["F", "18f", 0.0358, 0.8605, 0.3901]], "relaxed_in": "r²SCAN+U (U = 2.5 eV on Fe)", "starting_structure": "a calculated one from the Alexandria database"}, "values": {"band_gap_eV": 0.0, "gap_of_one_spin_eV": 3.34, "sizes_of_the_largest_moments_within_atomic_spheres_μB": {"Fe": 4.12, "Ag": 0.26, "F": 0.1}}, "ground_state": {"method": "r²SCAN+U", "program": "dft", "energy_above_hull_meV_per_atom": 23, "band_gap_eV": 0.0, "magnetic_order": "ferrimagnetic"}, "notes_on_the_results": {"notes": ["It is a half-metal in HSE06: the minority spin has a gap of 3.34 eV, with the Fermi level about 0.7 eV above the gap's lower edge.", "In r²SCAN+U it is a half-metal too.", "The remaining notes are on the crystal's structure and ground state.", "The crystal's relaxation moved far from the starting structure.", "The ground state's Fermi level lies about 0.3 eV below a gap of about 1.4 eV, with 2 holes between them for every 20 atoms.", "The crystal comes out as a metal with its U, which suits insulators: a U favours moments, and an order of charges or orbitals that would open a gap can be missed."]}, "run_times": {"this_property": ["HSE06 single point with band energies, 2 runs (20 atoms, 54 k-points, bands at 8 k-points, spin-polarised): 1.9 to 2.2 min each on 16 vCPUs (AMD EPYC).", "PBEsol+U single point, 6 runs (20 atoms, 3×3×3 k-mesh, spin-polarised): 13 to 30 s each on 4 vCPUs (AMD EPYC), summing to 2.4 min.", "PBEsol+U search for the lowest filling of the orbitals (20 atoms, 3×3×3 k-mesh, spin-polarised, light settings): 17 s on 4 vCPUs (AMD EPYC).", "Together these used 76 vCPU-minutes."]}}